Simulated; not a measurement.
{"material": "amorphous Si₆₆Zr₂₃Zn₁₁ oxide", "nominal_atomic_percent": {"O": 65.4, "Si": 22.84, "Zn": 3.81, "Zr": 7.96}, "how_its_cells_were_made": "The learned potential PET-MAD-S 1.6 cooled 6 melts of about 101 atoms (starting temperature 3800 to 4400 K) at 83 to 98 K/ps, with its pressure corrected to DFT's, to 45% of their starting temperature, and then to 300 K in a few ps. VASP, in r²SCAN+rVV10 without spin, then relaxed each glass's atoms and volume at 0 K. Springs kept the hot anions from pairing. So fast a quench leaves more disorder than a real glass has, and the composition may really crystallise or unmix.", "cell": "Number 6 of 6. One cell's values scatter about the glass's.", "atoms_in_the_cell": {"O": 66, "Si": 23, "Zn": 4, "Zr": 8}, "structure": {"method": "A learned potential's quench, last relaxed in r²SCAN+rVV10 by our DFT code.", "cubic_cell_side_angstrom": 11.421, "positions_angstrom": {"O": [[1.63, 9.74, 5.54], [6.97, 4.23, 4.51], [6.25, 7.44, 9.56], [1.51, 7.41, 8.04], [6.35, 0.06, 10.57], [2.86, 0.78, 3.6], [3.47, 4.55, 9.54], [9.73, 2.58, 0.83], [0.39, 7.8, 0.57], [7.75, 6.51, 0.64], [1.38, 5.27, 2.14], [10.78, 10.61, 3.95], [5.11, 3.68, 7.64], [7.77, 9.43, 3.41], [9.01, 3.38, 7.37], [1.54, 0.93, 6.3], [11.35, 10.6, 7.35], [3.41, 4.26, 0.75], [0.26, 1.65, 3.81], [0.56, 8.2, 3.49], [3.29, 7.74, 3.05], [5.13, 2.84, 10.73], [9.98, 0.91, 5.74], [6.37, 4.55, 1.95], [3.65, 8.15, 9.6], [7.34, 1.86, 1.62], [1.82, 7.09, 5.49], [9.63, 4.51, 5.15], [1.42, 0.92, 9.45], [6.48, 0.53, 7.16], [10.01, 3.27, 9.82], [5.55, 10.84, 3.83], [9.24, 1.24, 3.22], [9.38, 8.21, 1.73], [6.72, 9.66, 5.89], [4.99, 2.87, 3.45], [2.17, 2.99, 4.93], [0.92, 3.74, 0.01], [2.51, 3.02, 7.61], [5.08, 9.47, 0.29], [3.95, 7.96, 6.73], [6.72, 9.53, 8.42], [2.88, 7.13, 0.31], [7.65, 2.19, 9.26], [10.99, 7.6, 9.64], [7.84, 4.02, 11.26], [8.59, 7.6, 8.05], [4.73, 0.59, 1.05], [5.56, 7.21, 1.78], [8.78, 10.51, 7.25], [3.15, 5.49, 7.12], [10.09, 5.35, 0.08], [1.53, 9.84, 10.31], [10.9, 8.2, 5.89], [4.81, 5.61, 3.74], [8.87, 3.84, 2.79], [8.49, 8.61, 10.44], [8.32, 6.28, 3.66], [10.63, 5.47, 7.39], [5.5, 5.38, 11.09], [3.77, 11.22, 10.12], [9.94, 1.13, 8.37], [2.02, 2.73, 2.23], [5.8, 8.08, 4.07], [0.1, 3.16, 6.56], [2.51, 10.53, 7.94]], "Si": [[9.56, 3.89, 11.26], [5.73, 4.3, 3.45], [7.6, 8.27, 9.15], [4.74, 7.15, 3.21], [2.67, 7.02, 6.89], [8.79, 2.35, 2.17], [0.88, 8.35, 5.09], [1.88, 4.01, 1.27], [1.44, 10.79, 6.75], [6.89, 5.16, 0.56], [2.3, 11.01, 9.49], [1.58, 2.55, 6.38], [10.43, 0.7, 4.18], [3.62, 4.18, 7.92], [10.03, 0.08, 7.13], [10.23, 4.14, 6.59], [7.16, 10.53, 7.17], [1.82, 2.02, 3.66], [6.44, 9.59, 4.33], [8.46, 4.73, 4.08], [9.14, 2.48, 8.69], [4.32, 4.21, 10.85], [4.94, 10.98, 11.21]], "Zn": [[4.97, 8.42, 8.16], [6.11, 2.19, 7.75], [1.03, 2.38, 10.32], [10.28, 9.2, 3.0]], "Zr": [[4.81, 7.61, 11.12], [6.78, 1.87, 11.11], [9.85, 7.36, 11.35], [1.63, 7.91, 10.14], [1.65, 7.19, 2.02], [4.7, 0.96, 2.98], [7.58, 7.63, 2.48], [10.56, 7.38, 7.67]]}}, "density": {"method": "The volume that VASP's r²SCAN+rVV10 gave after the learned potential's quench.", "known_error": "It was 4% from the measured density (root mean square) in 45 oxide glasses and dense films.", "g_per_cm3": 3.0}, "thermal_conductivity": {"method": "Calculated by the harmonic theory of Allen and Feldman, in r²SCAN+rVV10 without spin, by our plane-wave PAW DFT code. That relaxed the cell's atoms again at its volume, to 0.003 eV/Å, and found its force constants by perturbation theory, at 500 eV and Γ. They were interpolated to 4×4×4 wavevectors, with the long-ranged forces of the Born charges. A mode's diffusivity sums its couplings to the others by the heat flux, and we gave that sum's delta function a Gaussian's standard deviation of 1.3 meV, which is four spacings of the lower half of the modes. The modes have Bose–Einstein statistics, and the structure is frozen at every temperature. Anharmonicity, the long free paths of sound waves, any electrons' heat and a film's interfaces are left out.", "known_error": "It usually reads low, and it failed its check on films. For about 55 bulk oxide glasses at room temperature, it gave a median 0.8 of the measured value, and 0.65 to 1.1 for eight in ten. About a quarter of those were measured as diffusivities, which we multiplied by our own heat capacities. For 19 oxide and nitride films the median was 0.8 too, but that range was 0.5 to 1.6, and it predicted the changes between one laboratory's films no better than assuming none. In–Zn and In–Ga–Zn oxides read 0.45 to 0.75, and no oxide of Hf or Zr could be checked. Other temperatures are nearly unchecked, and the cold values can be much lower still, as Si₃N₄'s was at 100 K.", "cautions": ["Some of these results are doubtful; see the notes after them."], "at_300_k_w_per_m_k": 0.735, "along_x_y_and_z_at_300_k_w_per_m_k": [0.747, 0.697, 0.763], "by_temperature_w_per_m_k": {"100 K": 0.399, "150 K": 0.531, "200 K": 0.621, "250 K": 0.686, "300 K": 0.735, "400 K": 0.804, "500 K": 0.847, "600 K": 0.876}, "notes_on_the_results": {"cautions": ["In this cell, some interpolated modes away from Γ are imaginary, and are left out."]}}, "dielectric_response": {"method": "Perturbation theory in r²SCAN+rVV10 by our DFT code, on a shifted 2×2×2 mesh, with the ions' part from the harmonic modes at Γ. One soft mode can dominate that part in a cell.", "known_error": "These weren't themselves checked against measurements. In 356 oxide cells both constants were a median 2% above those of a method in VASP, whose static constant erred by about 25% against measured oxides. That one was 1.6 to 1.8 times too high for five of nine films with much La or Zr, and only 0.4 to 0.6 of the four highest measured constants, those of Nb₂O₅, SrTa₂O₆, LaLuO₃ and a bismuth borate.", "electronic_dielectric_constant": 2.63, "static_dielectric_constant": 6.93, "mean_born_charges_e": {"O": -1.83, "Si": 3.39, "Zn": 1.9, "Zr": 4.36}}, "run_times": ["r²SCAN+rVV10 relaxation, perturbation theory with a field and Allen–Feldman sums in our DFT code (101 atoms): 530 s on 16 vCPUs (AMD EPYC)."]}